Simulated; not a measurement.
{"formula": "MgPtCu2", "space_group": "I-4m2", "property": "plasma frequency and Fermi velocity", "method": {"name": "r²SCAN", "program": "The DFT code and BoltzTraP2 26.3.1", "known_error": "In our tests on 28 metals, its plasma frequencies missed the measured ones by 13% in the median and were mostly too high, most of all in the magnets Fe and FeSn, at 1.7 and 2.6 times the measured."}, "notes": ["BoltzTraP2 interpolated the bands from 301 irreducible k-points. The sums over the Fermi surface are at 300 K, without spin–orbit coupling. The plasma frequency is Drude's, unscreened. All electrons are taken to have one mean free path λ, which isn't calculated. Correlations that make electrons heavier are left out."], "values": {"plasma_frequency_eV": 6.85, "rms_fermi_velocity_1e5_m_per_s": 9.96, "resistivity_times_mean_free_path_1e-16_ohm_m2": 10.6, "lowest_plasma_frequency_eV": 6.22, "highest_plasma_frequency_eV": 7.96, "resistivity_times_mean_free_path_along_best_axis_1e-16_ohm_m2": 7.75, "resistivity_times_mean_free_path_along_worst_axis_1e-16_ohm_m2": 12.9}, "structure": {"cell": {"a": 3.812, "c": 7.522}, "sites": [["Mg", "2a", 0, 0, 0], ["Pt", "2c", 0, 0.5, 0.25], ["Cu", "2b", 0, 0, 0.5], ["Cu", "2d", 0, 0.5, 0.75]], "relaxed_in": "r²SCAN", "starting_structure": "a calculated one from the Alexandria database"}, "ground_state": {"method": "r²SCAN", "program": "dft", "energy_above_hull_meV_per_atom": 89, "magnetic_order": "none"}, "notes_on_the_results": {"notes": ["The plasma frequency is 6.22 eV in the ab plane and 7.96 along c, with a root mean square of 6.85. On their own k-mesh, these sums have 0.25 states per eV and atom at the Fermi level.", "The resistivity times λ is 12.9 × 10⁻¹⁶ Ω m² in the ab plane and 7.75 along c, with a harmonic mean of 10.6."]}, "run_times": {"this_property": ["r²SCAN single point with band energies, 3 runs (4 atoms, 800 k-points): from 17 s (bands at 163 k-points) to 31 s (bands at 320 k-points) on 4 vCPUs (Intel Xeon), summing to 77 s.", "BoltzTraP2, band interpolation and Boltzmann transport, 2 runs (4 atoms, 3 bands): 9 s (163 irreducible k-points) and 11 s (301 irreducible k-points) on 4 vCPUs (AMD EPYC).", "Together these used 6.5 vCPU-minutes."]}}